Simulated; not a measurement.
{"material": "NiAl on CdSe(0001)", "family": "semiconductors under one contact", "design": {"semiconductor": "CdSe", "face": "(0001)", "contact": "NiAl"}, "name": "NiAl on CdSe(0001)", "semiconductor": "CdSe", "semiconductor_face": "(0001)", "contact": "NiAl", "contact_structure": "CsCl type", "contact_space_group": "Pm-3m", "spin": "none, so any magnetic order is left out", "terminating_element": null, "segregated_element": null, "method": "Periodic cells of alternating semiconductor and contact, each with two interfaces and its own orientation of the contact, which takes the strain. The learned potential PET-MAD chose each cell's endings and arrangement. Our DFT code then relaxed all but the semiconductor's middle in r²SCAN (PAW, 480 eV). A barrier joins r²SCAN's Fermi level to the bulk's HSE06 band edges through the electrostatic potential in that middle, with spin–orbit coupling in the valence edge. It is the named face's, and the interface energy is the mean of that face's and the opposite one's. The interface energy is against the bulk semiconductor and the strained contact, whose strain energy is the learned potential's, at the chemical potentials given, which are in the middle of any range that is left free, and against the pure element for any added atoms. That with no reservoir has each cell at the potentials that favour it least, of those that the two crystals allow. A relaxation has settled once its forces are under 0.12 eV/Å and the next step promises under 0.03 eV, or once they are under 0.35 eV/Å and two steps have gained under 0.03 eV.", "check_against_measurements": {"summary": "The calculated electron barriers were compared with 84 published values, for cleanly laid metals and a few silicides on 16 semiconductors, and their difference between two semiconductors under one contact was 0.42 eV off (root mean square), or 0.38 eV without two partly finished cases. Diamond, SiC, GaN and ZnO were then set aside, as their barriers had been 0.6 to 1.2 eV off in separate checks of changing the contact, and on the other eleven it was 0.30 eV off, against 0.58 eV for predicting none, with barriers that were 0.16 eV too low on average, and nearly 0.4 eV on ZnS, ZnTe and CdTe. The difference between two contacts on one III–V crystal was worse than predicting none, and so was that between two nitrides or other such compounds on Si or Ge. On Ge, counting a later comparison, six of the seven contacts that were calculated under 0.35 eV measure 0.49 to 0.60. The ordered alloys, InAs, GaSb, AlSb, AlP, BP, BAs, BeTe, CdSe, the polar faces of CdS, compound contacts on any of these but Si and Ge, hole barriers, interface energies and the effect of changing the face are unchecked.", "properties": {"electron barrier": {"bar": "missed, with an error in a change of 0.42 eV, against a bar of 0.40 and 1.50 for predicting no change, once two partly finished cases are counted", "least_change_taken_as_resolved": "0.45 eV"}}, "failed": {"a barrier's change between two contacts on one III–V crystal": "an error in a change of 0.22 eV, against a bar of 0.40 and 0.17 for predicting no change", "a barrier's change between two nitrides or other such compounds on Si or Ge": "an error in a change of 0.36 eV, against a bar of 0.40 and 0.26 for predicting no change"}}, "notes": ["on this polar face the barrier is rough, as the potential's slope in the semiconductor's middle is followed in a straight line to the face", "every interface is clean and at 0 K; the search lets the outer 3 to 4 Å of each crystal mix, which for a reactive metal can take up most or all of the contact, as that may be only 11 Å thick", "the search is short and can miss the lowest arrangement, and the barriers have no image lowering or band bending", "the k-mesh is shifted to leave out the zone's centre, so states at a band's very edge aren't sampled; a negative barrier means that the Fermi level lies in the band, and its size is rough", "VASP supplied the band edges' small steps from the k-mesh to the true extrema, and the spin–orbit shift", "the search could add or remove outer atoms, so the element that meets the contact needn't be the one that usually ends this face"], "caution": "Some of these results are doubtful; see the notes after them.", "electron_barrier_eV": -0.19, "hole_barrier_eV": 1.6, "hse06_band_gap_eV": 1.41, "interface_energy_J_per_m2": 1.08, "interface_energy_with_no_reservoir_J_per_m2": 2.09, "values_are": "means over the cells", "cells_without_a_result": 0, "barrier_standard_error_eV": 0.1, "barrier_standard_error_is": "from the 0.14 eV by which such a contact's cells usually scatter", "chemical_potentials_against_the_elements_eV": {"Cd": -0.76, "Se": -0.76, "Ni": -0.68, "Al": -0.68}, "cells": [{"contact_face": "(100)", "contact_strains_percent": [3.4, -3.5], "area_angstrom2": 98.1, "formula": "Al60Cd41Ni49Se47", "electron_barrier_eV": -0.17, "hole_barrier_eV": 1.59, "interface_energy_J_per_m2": 1.04, "rough_electron_barrier_at_the_opposite_face_eV": 0.2, "k_mesh": [4, 2, 1], "largest_force_eV_per_angstrom": 0.051, "relaxation_settled": true, "thickest_mixed_layer_angstrom": 0.0, "contact_atoms": 109, "contact_atoms_over_3.6_angstrom_from_the_semiconductors": 80, "structure_from_the_learned_potential": {"lattice_angstrom": [[-8.692, 0.0, 0.0], [2.173, -11.292, 0.0], [-4.22, 3.963, 40.247]], "species": ["Al", "Al", "Al", "Al", "Al", "Al", "Al", "Al", "Al", "Al", "Al", "Al", "Ni", "Ni", "Ni", "Ni", "Ni", "Ni", "Ni", "Ni", "Ni", "Ni", "Ni", "Ni", "Al", "Al", "Al", "Al", "Al", "Al", "Al", "Al", "Al", "Al", "Al", "Al", "Ni", "Se", "Se", "Se", "Se", "Se", "Cd", "Cd", "Cd", "Cd", "Cd", "Se", "Se", "Se", "Se", "Se", "Se", "Cd", "Cd", "Cd", "Cd", "Cd", "Cd", "Se", "Se", "Se", "Se", "Se", "Se", "Cd", "Cd", "Cd", "Cd", "Cd", "Cd", "Se", "Se", "Se", "Se", "Se", "Se", "Cd", "Cd", "Cd", "Cd", "Cd", "Cd", "Se", "Se", "Se", "Se", "Se", "Se", "Cd", "Cd", "Cd", "Cd", "Cd", "Cd", "Se", "Se", "Se", "Se", "Se", "Se", "Cd", "Cd", "Cd", "Cd", "Cd", "Cd", "Se", "Se", "Se", "Se", "Se", "Se", "Cd", "Cd", "Cd", "Cd", "Cd", "Cd", "Se", "Se", "Se", "Se", "Se", "Se", "Al", "Al", "Al", "Al", "Al", "Al", "Al", "Al", "Al", "Al", "Al", "Al", "Ni", "Ni", "Ni", "Ni", "Ni", "Ni", "Ni", "Ni", "Ni", "Ni", "Ni", "Ni", "Al", "Al", "Al", "Al", "Al", "Al", "Al", "Al", "Al", "Al", "Al", "Al", "Ni", "Ni", "Ni", "Ni", "Ni", "Ni", "Ni", "Ni", "Ni", "Ni", "Ni", "Ni", "Al", "Al", "Al", "Al", "Al", "Al", "Al", "Al", "Al", "Al", "Al", "Al", "Ni", "Ni", "Ni", "Ni", "Ni", "Ni", "Ni", "Ni", "Ni", "Ni", "Ni", "Ni"], "cartesian_positions_angstrom": [[-4.237, -10.987, -17.879], [-1.32, -10.994, -17.874], [-6.564, -2.55, -17.875], [-0.793, -2.543, -17.87], [1.564, -10.981, -17.845], [-3.679, -2.553, -17.848], [-0.953, -5.362, -17.825], [-1.154, -8.18, -17.816], [-4.06, -8.166, -17.789], [-6.917, -8.185, -17.781], [-3.89, -5.36, -17.784], [-6.743, -5.376, -17.782], [-2.144, -1.116, -16.497], [-7.905, -1.114, -16.487], [-5.071, -1.131, -16.483], [-2.682, -9.645, -16.406], [0.579, -3.891, -16.394], [-2.344, -3.978, -16.359], [0.398, -6.798, -16.321], [0.226, -9.574, -16.308], [-2.511, -6.735, -16.304], [-5.587, -9.629, -16.272], [-5.212, -3.909, -16.25], [-5.4, -6.777, -16.152], [-4.216, -11.077, -15.006], [-0.935, -5.325, -14.996], [-1.347, -11.023, -15.005], [-1.176, -8.186, -14.985], [-0.796, -2.514, -15.008], [-6.593, -2.463, -15.0], [-3.935, -8.244, -14.948], [1.558, -11.079, -14.967], [-3.642, -2.467, -14.968], [-6.852, -5.322, -14.926], [-6.92, -8.198, -14.871], [-3.888, -5.337, -14.861], [-2.144, -1.083, -13.805], [0.384, -5.045, -12.846], [-6.511, -1.188, -12.808], [-2.324, -8.562, -12.781], [-6.596, -8.692, -12.517], [-3.884, -4.845, -12.497], [-3.762, -0.318, -12.043], [-0.526, -0.414, -11.996], [-6.119, -3.684, -11.729], [-4.533, -7.238, -11.649], [-0.072, -7.398, -11.647], [-2.134, -11.332, -9.435], [-0.028, -0.035, -9.394], [-2.15, -3.696, -9.562], [-6.488, -3.774, -9.187], [-4.371, -7.5, -9.09], [-0.06, -7.466, -9.087], [-6.571, -8.846, -8.411], [-0.158, -4.849, -8.389], [-2.203, -8.884, -8.413], [-4.139, -4.885, -8.382], [-6.511, -1.21, -8.437], [-2.168, -1.354, -8.4], [-6.519, -8.782, -5.757], [0.0, -5.018, -5.757], [-2.173, -8.782, -5.757], [-4.346, -5.018, -5.757], [-6.519, -1.255, -5.757], [-2.173, -1.255, -5.757], [-4.346, -7.528, -4.877], [-6.519, -3.764, -4.877], [0.0, -7.528, -4.877], [-2.173, -3.764, -4.877], [-4.346, 0.0, -4.877], [0.0, 0.0, -4.877], [-4.346, -7.528, -2.212], [-6.519, -3.764, -2.212], [0.0, -7.528, -2.212], [-2.173, -3.764, -2.212], [-4.346, 0.0, -2.212], [0.0, 0.0, -2.212], [-6.519, -8.782, -1.332], [0.0, -5.018, -1.332], [-2.173, -8.782, -1.332], [-4.346, -5.018, -1.332], [-6.519, -1.255, -1.332], [-2.173, -1.255, -1.332], [-6.519, -8.782, 1.332], [0.0, -5.018, 1.332], [-2.173, -8.782, 1.332], [-4.346, -5.018, 1.332], [-6.519, -1.255, 1.332], [-2.173, -1.255, 1.332], [-4.346, -7.528, 2.212], [-6.519, -3.764, 2.212], [0.0, -7.528, 2.212], [-2.173, -3.764, 2.212], [-4.346, 0.0, 2.212], [0.0, 0.0, 2.212], [-4.346, -7.528, 4.877], [-6.519, -3.764, 4.877], [0.0, -7.528, 4.877], [-2.173, -3.764, 4.877], [-4.346, 0.0, 4.877], [0.0, 0.0, 4.877], [-6.519, -8.782, 5.757], [0.0, -5.018, 5.757], [-2.173, -8.782, 5.757], [-4.346, -5.018, 5.757], [-6.519, -1.255, 5.757], [-2.173, -1.255, 5.757], [-6.464, -8.734, 8.422], [-0.102, -5.08, 8.452], [-2.222, -8.823, 8.434], [-4.357, -4.926, 8.446], [-6.589, -1.302, 8.424], [-2.206, -1.141, 8.432], [-0.034, -7.614, 9.238], [-4.312, -7.416, 9.248], [-2.197, -3.652, 9.254], [-4.466, -0.032, 9.305], [-6.622, -3.79, 9.259], [2.142, -11.228, 9.293], [0.476, -8.373, 11.803], [-6.703, -4.628, 11.805], [-7.771, -0.017, 11.814], [-1.681, -3.08, 11.851], [-4.051, -7.745, 11.915], [-4.128, -0.107, 12.01], [0.432, -4.179, 13.704], [-2.344, -1.401, 13.742], [0.041, -9.817, 13.797], [0.266, -7.061, 13.804], [-5.735, -9.907, 13.83], [-8.103, -1.346, 13.818], [-5.506, -7.068, 13.822], [-5.389, -4.196, 13.816], [-2.505, -4.222, 13.814], [-2.661, -7.061, 13.849], [-2.826, -9.876, 13.874], [-5.204, -1.357, 13.888], [-1.067, -5.606, 15.053], [1.314, -11.296, 15.167], [-3.821, -2.773, 15.166], [-6.763, -2.775, 15.169], [-4.038, -5.622, 15.177], [-1.339, -8.494, 15.224], [-6.908, -5.662, 15.207], [-7.022, -8.449, 15.229], [-0.898, -2.779, 15.233], [-4.324, -11.239, 15.292], [-4.207, -8.501, 15.319], [-1.45, -11.273, 15.353], [-2.455, -4.217, 16.645], [0.236, -7.044, 16.662], [0.433, -4.223, 16.653], [-5.385, -4.206, 16.663], [-2.655, -7.026, 16.679], [-8.092, -1.372, 16.681], [0.076, -9.845, 16.711], [-5.541, -7.029, 16.709], [-2.287, -1.42, 16.71], [-5.753, -9.884, 16.721], [-5.182, -1.401, 16.718], [-2.82, -9.87, 16.762], [-6.92, -5.617, 18.103], [-6.732, -2.809, 18.097], [-4.381, -11.293, 18.132], [-4.194, -8.445, 18.143], [-3.999, -5.601, 18.085], [-3.831, -2.826, 18.098], [-1.454, -11.295, 18.161], [-1.289, -8.428, 18.118], [-1.11, -5.617, 18.084], [-0.918, -2.822, 18.094], [1.411, -11.289, 18.121], [1.604, -8.442, 18.124], [0.242, -7.019, 19.544], [0.425, -4.21, 19.555], [-8.087, -1.414, 19.554], [-5.732, -9.872, 19.555], [-5.551, -7.015, 19.55], [-5.374, -4.207, 19.553], [-5.179, -1.418, 19.566], [-2.829, -9.874, 19.563], [-2.655, -7.018, 19.543], [-2.464, -4.21, 19.544], [-2.28, -1.423, 19.566], [0.068, -9.867, 19.553], [-6.913, -5.603, 20.997], [-6.74, -2.804, 21.027], [-4.386, -11.306, 20.98], [-4.188, -8.443, 20.962], [-3.996, -5.6, 20.985], [-3.812, -2.824, 21.027], [-1.459, -11.299, 20.995], [-1.295, -8.435, 20.961], [-1.119, -5.599, 20.998], [-0.929, -2.812, 21.014], [1.426, -11.308, 20.995], [1.605, -8.456, 20.96]]}, "structure_relaxed_in_r2scan": {"lattice_angstrom": [[-8.692, 0.0, 0.0], [2.173, -11.292, 0.0], [-4.216, 3.973, 40.275]], "species": ["Al", "Al", "Al", "Al", "Al", "Al", "Al", "Al", "Al", "Al", "Al", "Al", "Ni", "Ni", "Ni", "Ni", "Ni", "Ni", "Ni", "Ni", "Ni", "Ni", "Ni", "Ni", "Al", "Al", "Al", "Al", "Al", "Al", "Al", "Al", "Al", "Al", "Al", "Al", "Ni", "Se", "Se", "Se", "Se", "Se", "Cd", "Cd", "Cd", "Cd", "Cd", "Se", "Se", "Se", "Se", "Se", "Se", "Cd", "Cd", "Cd", "Cd", "Cd", "Cd", "Se", "Se", "Se", "Se", "Se", "Se", "Cd", "Cd", "Cd", "Cd", "Cd", "Cd", "Se", "Se", "Se", "Se", "Se", "Se", "Cd", "Cd", "Cd", "Cd", "Cd", "Cd", "Se", "Se", "Se", "Se", "Se", "Se", "Cd", "Cd", "Cd", "Cd", "Cd", "Cd", "Se", "Se", "Se", "Se", "Se", "Se", "Cd", "Cd", "Cd", "Cd", "Cd", "Cd", "Se", "Se", "Se", "Se", "Se", "Se", "Cd", "Cd", "Cd", "Cd", "Cd", "Cd", "Se", "Se", "Se", "Se", "Se", "Se", "Al", "Al", "Al", "Al", "Al", "Al", "Al", "Al", "Al", "Al", "Al", "Al", "Ni", "Ni", "Ni", "Ni", "Ni", "Ni", "Ni", "Ni", "Ni", "Ni", "Ni", "Ni", "Al", "Al", "Al", "Al", "Al", "Al", "Al", "Al", "Al", "Al", "Al", "Al", "Ni", "Ni", "Ni", "Ni", "Ni", "Ni", "Ni", "Ni", "Ni", "Ni", "Ni", "Ni", "Al", "Al", "Al", "Al", "Al", "Al", "Al", "Al", "Al", "Al", "Al", "Al", "Ni", "Ni", "Ni", "Ni", "Ni", "Ni", "Ni", "Ni", "Ni", "Ni", "Ni", "Ni"], "cartesian_positions_angstrom": [[-4.239, -10.99, -17.89], [-1.331, -11.008, -17.883], [-6.565, -2.562, -17.887], [-0.8, -2.553, -17.88], [1.558, -10.995, -17.861], [-3.677, -2.563, -17.862], [-0.956, -5.368, -17.821], [-1.154, -8.188, -17.806], [-4.067, -8.173, -17.798], [-6.923, -8.192, -17.78], [-3.898, -5.371, -17.782], [-6.747, -5.384, -17.791], [-2.15, -1.122, -16.498], [-7.912, -1.121, -16.507], [-5.066, -1.137, -16.496], [-2.687, -9.642, -16.409], [0.588, -3.899, -16.412], [-2.361, -3.992, -16.366], [0.395, -6.812, -16.315], [0.225, -9.594, -16.317], [-2.512, -6.741, -16.299], [-5.598, -9.643, -16.294], [-5.225, -3.921, -16.266], [-5.416, -6.781, -16.182], [-4.21, -11.082, -15.035], [-0.934, -5.323, -15.002], [-1.349, -11.034, -15.032], [-1.186, -8.204, -14.978], [-0.796, -2.529, -15.048], [-6.6, -2.461, -15.022], [-3.966, -8.244, -15.002], [1.566, -11.101, -14.991], [-3.659, -2.477, -14.999], [-6.854, -5.33, -14.944], [-6.921, -8.226, -14.882], [-3.899, -5.337, -14.87], [-2.147, -1.102, -13.816], [0.392, -5.045, -12.852], [-6.514, -1.18, -12.814], [-2.241, -8.584, -12.733], [-6.606, -8.679, -12.503], [-3.882, -4.86, -12.495], [-3.79, -0.267, -12.082], [-0.519, -0.319, -12.039], [-6.113, -3.692, -11.735], [-4.491, -7.271, -11.676], [-0.062, -7.366, -11.619], [-2.131, -11.334, -9.433], [-0.031, -0.032, -9.396], [-2.146, -3.703, -9.541], [-6.482, -3.77, -9.175], [-4.363, -7.507, -9.091], [-0.046, -7.469, -9.047], [-6.556, -8.851, -8.424], [-0.136, -4.854, -8.401], [-2.198, -8.887, -8.425], [-4.149, -4.9, -8.397], [-6.512, -1.2, -8.456], [-2.167, -1.347, -8.415], [-6.519, -8.782, -5.757], [0.0, -5.018, -5.757], [-2.173, -8.782, -5.757], [-4.346, -5.018, -5.757], [-6.519, -1.255, -5.757], [-2.173, -1.255, -5.757], [-4.346, -7.528, -4.877], [-6.519, -3.764, -4.877], [0.0, -7.528, -4.877], [-2.173, -3.764, -4.877], [-4.346, 0.0, -4.877], [0.0, 0.0, -4.877], [-4.346, -7.528, -2.212], [-6.519, -3.764, -2.212], [0.0, -7.528, -2.212], [-2.173, -3.764, -2.212], [-4.346, 0.0, -2.212], [0.0, 0.0, -2.212], [-6.519, -8.782, -1.332], [0.0, -5.018, -1.332], [-2.173, -8.782, -1.332], [-4.346, -5.018, -1.332], [-6.519, -1.255, -1.332], [-2.173, -1.255, -1.332], [-6.519, -8.782, 1.332], [0.0, -5.018, 1.332], [-2.173, -8.782, 1.332], [-4.346, -5.018, 1.332], [-6.519, -1.255, 1.332], [-2.173, -1.255, 1.332], [-4.346, -7.528, 2.212], [-6.519, -3.764, 2.212], [0.0, -7.528, 2.212], [-2.173, -3.764, 2.212], [-4.346, 0.0, 2.212], [0.0, 0.0, 2.212], [-4.346, -7.528, 4.877], [-6.519, -3.764, 4.877], [0.0, -7.528, 4.877], [-2.173, -3.764, 4.877], [-4.346, 0.0, 4.877], [0.0, 0.0, 4.877], [-6.519, -8.782, 5.757], [0.0, -5.018, 5.757], [-2.173, -8.782, 5.757], [-4.346, -5.018, 5.757], [-6.519, -1.255, 5.757], [-2.173, -1.255, 5.757], [-6.485, -8.73, 8.409], [-0.096, -5.066, 8.435], [-2.233, -8.814, 8.417], [-4.37, -4.924, 8.428], [-6.608, -1.274, 8.413], [-2.215, -1.147, 8.42], [-0.054, -7.591, 9.269], [-4.335, -7.417, 9.267], [-2.208, -3.665, 9.275], [-4.471, -0.023, 9.315], [-6.622, -3.754, 9.289], [2.107, -11.212, 9.345], [0.492, -8.364, 11.794], [-6.679, -4.644, 11.792], [-7.746, -0.018, 11.813], [-1.666, -3.094, 11.849], [-4.01, -7.758, 11.92], [-4.092, -0.106, 12.024], [0.445, -4.19, 13.697], [-2.35, -1.404, 13.744], [0.038, -9.823, 13.791], [0.27, -7.07, 13.805], [-5.739, -9.915, 13.842], [-8.091, -1.335, 13.825], [-5.495, -7.07, 13.82], [-5.383, -4.192, 13.815], [-2.5, -4.228, 13.816], [-2.649, -7.05, 13.857], [-2.828, -9.87, 13.878], [-5.205, -1.357, 13.896], [-1.053, -5.605, 15.075], [1.308, -11.301, 15.168], [-3.812, -2.772, 15.181], [-6.766, -2.777, 15.169], [-4.038, -5.631, 15.182], [-1.324, -8.5, 15.222], [-6.902, -5.664, 15.201], [-7.026, -8.453, 15.227], [-0.891, -2.777, 15.22], [-4.318, -11.228, 15.299], [-4.209, -8.501, 15.319], [-1.45, -11.271, 15.359], [-2.452, -4.222, 16.628], [0.238, -7.047, 16.651], [0.436, -4.225, 16.634], [-5.385, -4.208, 16.646], [-2.65, -7.03, 16.67], [-8.088, -1.368, 16.664], [0.082, -9.847, 16.701], [-5.542, -7.031, 16.696], [-2.283, -1.418, 16.695], [-5.757, -9.884, 16.712], [-5.182, -1.402, 16.707], [-2.818, -9.864, 16.752], [-6.912, -5.611, 18.084], [-6.743, -2.815, 18.067], [-4.378, -11.293, 18.116], [-4.195, -8.443, 18.126], [-4.002, -5.598, 18.071], [-3.824, -2.823, 18.076], [-1.456, -11.298, 18.152], [-1.287, -8.435, 18.109], [-1.109, -5.611, 18.066], [-0.914, -2.822, 18.077], [1.411, -11.298, 18.102], [1.606, -8.435, 18.107], [0.247, -7.015, 19.546], [0.429, -4.211, 19.56], [-8.082, -1.416, 19.559], [-5.732, -9.867, 19.56], [-5.554, -7.016, 19.555], [-5.376, -4.201, 19.556], [-5.179, -1.425, 19.569], [-2.83, -9.872, 19.571], [-2.657, -7.019, 19.544], [-2.468, -4.211, 19.548], [-2.278, -1.421, 19.572], [0.072, -9.87, 19.557], [-6.907, -5.589, 21.026], [-6.734, -2.803, 21.07], [-4.388, -11.314, 20.987], [-4.187, -8.439, 20.985], [-4.0, -5.597, 21.012], [-3.815, -2.827, 21.059], [-1.463, -11.306, 21.019], [-1.286, -8.43, 20.981], [-1.125, -5.595, 21.015], [-0.931, -2.813, 21.029], [1.437, -11.307, 21.014], [1.598, -8.458, 20.988]]}}, {"contact_face": "(100)", "contact_strains_percent": [-1.6, -5.3], "area_angstrom2": 114.5, "formula": "Al72Cd48Ni60Se57", "electron_barrier_eV": -0.2, "hole_barrier_eV": 1.62, "interface_energy_J_per_m2": 1.11, "rough_electron_barrier_at_the_opposite_face_eV": -0.17, "k_mesh": [4, 4, 1], "largest_force_eV_per_angstrom": 0.054, "relaxation_settled": true, "thickest_mixed_layer_angstrom": 0.2, "contact_atoms": 132, "contact_atoms_over_3.6_angstrom_from_the_semiconductors": 95, "structure_from_the_learned_potential": {"lattice_angstrom": [[-2.173, 11.292, 0.0], [-8.692, -7.528, 0.0], [-1.767, -1.118, 40.907]], "species": ["Al", "Al", "Al", "Al", "Al", "Al", "Al", "Al", "Al", "Al", "Al", "Al", "Al", "Al", "Al", "Ni", "Ni", "Ni", "Ni", "Ni", "Ni", "Ni", "Ni", "Ni", "Ni", "Ni", "Ni", "Ni", "Ni", "Ni", "Al", "Al", "Al", "Al", "Al", "Al", "Al", "Se", "Al", "Al", "Al", "Al", "Al", "Al", "Se", "Se", "Se", "Se", "Se", "Se", "Se", "Cd", "Cd", "Cd", "Cd", "Cd", "Cd", "Se", "Se", "Se", "Se", "Se", "Se", "Se", "Cd", "Cd", "Cd", "Cd", "Cd", "Cd", "Cd", "Se", "Se", "Se", "Se", "Se", "Se", "Se", "Cd", "Cd", "Cd", "Cd", "Cd", "Cd", "Cd", "Se", "Se", "Se", "Se", "Se", "Se", "Se", "Cd", "Cd", "Cd", "Cd", "Cd", "Cd", "Cd", "Se", "Se", "Se", "Se", "Se", "Se", "Se", "Cd", "Cd", "Cd", "Cd", "Cd", "Cd", "Cd", "Se", "Se", "Se", "Se", "Se", "Se", "Se", "Cd", "Cd", "Cd", "Cd", "Cd", "Cd", "Cd", "Se", "Se", "Se", "Se", "Se", "Se", "Se", "Cd", "Cd", "Cd", "Cd", "Cd", "Cd", "Cd", "Se", "Se", "Se", "Se", "Se", "Se", "Se", "Al", "Al", "Al", "Al", "Al", "Al", "Al", "Al", "Al", "Al", "Al", "Al", "Al", "Al", "Ni", "Ni", "Ni", "Ni", "Ni", "Ni", "Ni", "Ni", "Ni", "Ni", "Ni", "Ni", "Ni", "Ni", "Ni", "Al", "Al", "Al", "Al", "Al", "Al", "Al", "Al", "Al", "Al", "Al", "Al", "Al", "Al", "Al", "Ni", "Ni", "Ni", "Ni", "Ni", "Ni", "Ni", "Ni", "Ni", "Ni", "Ni", "Ni", "Ni", "Ni", "Ni", "Al", "Al", "Al", "Al", "Al", "Al", "Al", "Al", "Al", "Al", "Al", "Al", "Al", "Al", "Al", "Ni", "Ni", "Ni", "Ni", "Ni", "Ni", "Ni", "Ni", "Ni", "Ni", "Ni", "Ni", "Ni", "Ni", "Ni"], "cartesian_positions_angstrom": [[-8.881, -2.038, -18.172], [-3.361, 0.929, -18.191], [-7.306, 0.191, -18.12], [-4.967, -1.358, -18.11], [-6.523, -3.603, -18.074], [-1.763, 3.215, -18.134], [-5.729, 2.481, -18.154], [-4.109, 4.783, -18.114], [-8.134, -5.826, -18.089], [-4.818, 8.433, -18.047], [-3.225, 10.716, -18.084], [-6.421, 6.249, -18.032], [-2.514, 6.973, -18.059], [-8.033, 4.003, -18.05], [-9.625, 1.687, -18.05], [-8.484, -3.939, -16.689], [-3.756, 2.832, -16.838], [-6.909, -1.689, -16.639], [-3.044, -0.916, -16.614], [-1.429, 1.358, -16.63], [-4.609, -3.194, -16.4], [-5.307, 0.573, -16.658], [-2.118, 5.066, -16.606], [-9.236, -0.225, -16.454], [-7.673, 2.063, -16.574], [-2.872, 8.824, -16.471], [-6.054, 4.379, -16.529], [-10.012, 3.618, -16.48], [-8.392, 5.877, -16.368], [-4.446, 6.579, -16.34], [-6.551, -3.504, -14.972], [-3.336, 1.123, -15.287], [-4.83, 8.561, -15.08], [-9.604, 1.716, -15.111], [-5.676, 2.452, -15.286], [-3.979, 4.522, -15.21], [-4.999, -1.225, -15.103], [-8.863, -2.24, -15.129], [-8.314, -5.708, -15.095], [-7.249, 0.204, -15.166], [-1.14, -0.513, -15.139], [-2.495, 6.902, -15.024], [-8.046, 3.924, -15.107], [-6.373, 6.173, -14.962], [-4.2, 2.882, -13.228], [-6.183, -0.208, -13.026], [-2.242, -1.356, -12.944], [-8.762, -5.315, -12.72], [-8.768, 2.665, -12.845], [-2.116, 6.468, -12.626], [-6.361, 6.127, -12.537], [-6.502, -3.537, -12.278], [-1.952, 3.865, -11.922], [-8.515, 0.051, -11.8], [-4.321, 7.56, -11.622], [-2.325, 11.109, -11.639], [-6.33, 3.595, -11.716], [-6.534, -3.678, -9.542], [-2.207, 3.75, -9.326], [-8.644, -0.047, -9.223], [-4.362, 0.012, -9.619], [-4.369, 7.575, -9.064], [-6.508, 3.715, -9.16], [-10.908, 3.756, -9.09], [-8.629, -4.915, -8.426], [-2.17, 6.239, -8.383], [-6.32, -1.23, -8.407], [-8.712, 2.458, -8.374], [-2.395, -1.116, -8.366], [-4.325, 2.295, -8.384], [-6.645, 6.316, -8.422], [-8.692, -5.018, -5.757], [-2.173, 6.273, -5.757], [-6.519, -1.255, -5.757], [-8.692, 2.509, -5.757], [-2.173, -1.255, -5.757], [-4.346, 2.509, -5.757], [-6.519, 6.273, -5.757], [-6.519, -3.764, -4.877], [-8.692, 0.0, -4.877], [-4.346, 0.0, -4.877], [-6.519, 3.764, -4.877], [0.0, 0.0, -4.877], [-2.173, 3.764, -4.877], [-4.346, 7.528, -4.877], [-6.519, -3.764, -2.212], [-8.692, 0.0, -2.212], [-4.346, 0.0, -2.212], [-6.519, 3.764, -2.212], [0.0, 0.0, -2.212], [-2.173, 3.764, -2.212], [-4.346, 7.528, -2.212], [-8.692, -5.018, -1.332], [-2.173, 6.273, -1.332], [-6.519, -1.255, -1.332], [-8.692, 2.509, -1.332], [-2.173, -1.255, -1.332], [-4.346, 2.509, -1.332], [-6.519, 6.273, -1.332], [-8.692, -5.018, 1.332], [-2.173, 6.273, 1.332], [-6.519, -1.255, 1.332], [-8.692, 2.509, 1.332], [-2.173, -1.255, 1.332], [-4.346, 2.509, 1.332], [-6.519, 6.273, 1.332], [-6.519, -3.764, 2.212], [-8.692, 0.0, 2.212], [-4.346, 0.0, 2.212], [-6.519, 3.764, 2.212], [0.0, 0.0, 2.212], [-2.173, 3.764, 2.212], [-4.346, 7.528, 2.212], [-6.519, -3.764, 4.877], [-8.692, 0.0, 4.877], [-4.346, 0.0, 4.877], [-6.519, 3.764, 4.877], [0.0, 0.0, 4.877], [-2.173, 3.764, 4.877], [-4.346, 7.528, 4.877], [-8.692, -5.018, 5.757], [-2.173, 6.273, 5.757], [-6.519, -1.255, 5.757], [-8.692, 2.509, 5.757], [-2.173, -1.255, 5.757], [-4.346, 2.509, 5.757], [-6.519, 6.273, 5.757], [-8.703, -5.064, 8.421], [-2.11, 6.219, 8.468], [-6.48, -1.318, 8.45], [-8.676, 2.492, 8.426], [-2.166, -1.298, 8.423], [-4.434, 2.501, 8.438], [-6.514, 6.345, 8.444], [-2.18, 11.23, 9.225], [-4.267, 7.488, 9.258], [-4.342, -0.014, 9.23], [-8.608, -0.034, 9.25], [-6.575, 3.826, 9.283], [-2.178, 3.672, 9.26], [-6.543, -3.828, 9.376], [-7.646, -3.29, 11.777], [-3.105, 3.762, 11.777], [-6.739, 4.778, 11.838], [-8.43, -7.129, 11.868], [-3.716, -0.06, 11.874], [-8.847, 0.58, 11.873], [-4.27, 7.709, 12.005], [-3.524, 2.085, 13.629], [-8.272, -4.695, 13.753], [-2.911, -1.824, 13.75], [-4.42, 5.985, 13.844], [-1.236, 0.537, 13.79], [-9.78, 2.866, 13.818], [-1.966, 4.387, 13.796], [-2.666, 8.117, 13.848], [-5.893, 3.659, 13.807], [-6.606, -2.536, 13.838], [-9.023, -0.925, 13.826], [-8.094, 5.196, 13.857], [-5.143, -0.232, 13.834], [-7.478, 1.331, 13.825], [-5.449, 1.737, 15.056], [-1.583, 2.458, 15.123], [-3.091, 9.986, 15.207], [-2.343, 6.244, 15.199], [-7.097, -0.583, 15.206], [-7.856, 3.231, 15.239], [-3.938, 4.007, 15.248], [-4.741, -2.089, 15.27], [-8.683, -2.818, 15.25], [-3.17, 0.205, 15.286], [-7.941, -6.542, 15.317], [-6.395, -4.332, 15.361], [-9.423, 0.974, 15.334], [-6.215, 5.497, 15.397], [-4.63, 7.751, 15.452], [-3.556, 2.098, 16.746], [-5.143, -0.146, 16.757], [-1.961, 4.339, 16.76], [-7.428, 1.327, 16.756], [-5.865, 3.561, 16.782], [-1.233, 0.598, 16.781], [-9.047, -0.929, 16.782], [-6.734, -2.417, 16.801], [-8.354, -4.675, 16.806], [-6.603, 7.369, 16.823], [-2.673, 8.112, 16.82], [-9.792, 2.853, 16.804], [-2.834, -1.647, 16.834], [-8.177, 5.085, 16.839], [-4.254, 5.846, 16.84], [-9.398, 0.958, 18.256], [-7.988, -6.568, 18.28], [-3.043, 10.01, 18.278], [-4.625, 7.751, 18.298], [-6.219, 5.459, 18.289], [-7.809, 3.181, 18.261], [-8.707, -2.792, 18.278], [-1.612, 2.472, 18.279], [-3.201, 0.239, 18.282], [-4.792, -2.02, 18.287], [-6.393, -4.298, 18.278], [-2.295, 6.221, 18.289], [-3.901, 3.942, 18.27], [-5.504, 1.702, 18.324], [-7.086, -0.528, 18.279], [-7.477, 1.341, 19.826], [-8.187, 5.091, 19.76], [-9.777, 2.835, 19.791], [-2.677, 8.126, 19.789], [-4.27, 5.855, 19.78], [-5.874, 3.596, 19.798], [-6.739, -2.426, 19.8], [-8.332, -4.681, 19.789], [-1.229, 0.584, 19.799], [-2.822, -1.673, 19.803], [-6.591, 7.364, 19.768], [-9.054, -0.911, 19.81], [-1.953, 4.347, 19.802], [-3.544, 2.096, 19.825], [-5.143, -0.174, 19.827], [-9.459, 0.978, 21.352], [-7.948, -6.566, 21.279], [-3.033, 9.99, 21.338], [-4.637, 7.719, 21.325], [-6.242, 5.498, 21.266], [-7.854, 3.269, 21.335], [-8.678, -2.819, 21.319], [-1.562, 2.46, 21.318], [-3.152, 0.19, 21.304], [-4.767, -2.102, 21.324], [-6.355, -4.341, 21.29], [-2.341, 6.254, 21.283], [-3.92, 4.009, 21.308], [-5.514, 1.74, 21.305], [-7.117, -0.562, 21.321]]}, "structure_relaxed_in_r2scan": {"lattice_angstrom": [[-2.173, 11.292, 0.0], [-8.692, -7.528, 0.0], [-1.764, -1.122, 40.917]], "species": ["Al", "Al", "Al", "Al", "Al", "Al", "Al", "Al", "Al", "Al", "Al", "Al", "Al", "Al", "Al", "Ni", "Ni", "Ni", "Ni", "Ni", "Ni", "Ni", "Ni", "Ni", "Ni", "Ni", "Ni", "Ni", "Ni", "Ni", "Al", "Al", "Al", "Al", "Al", "Al", "Al", "Se", "Al", "Al", "Al", "Al", "Al", "Al", "Se", "Se", "Se", "Se", "Se", "Se", "Se", "Cd", "Cd", "Cd", "Cd", "Cd", "Cd", "Se", "Se", "Se", "Se", "Se", "Se", "Se", "Cd", "Cd", "Cd", "Cd", "Cd", "Cd", "Cd", "Se", "Se", "Se", "Se", "Se", "Se", "Se", "Cd", "Cd", "Cd", "Cd", "Cd", "Cd", "Cd", "Se", "Se", "Se", "Se", "Se", "Se", "Se", "Cd", "Cd", "Cd", "Cd", "Cd", "Cd", "Cd", "Se", "Se", "Se", "Se", "Se", "Se", "Se", "Cd", "Cd", "Cd", "Cd", "Cd", "Cd", "Cd", "Se", "Se", "Se", "Se", "Se", "Se", "Se", "Cd", "Cd", "Cd", "Cd", "Cd", "Cd", "Cd", "Se", "Se", "Se", "Se", "Se", "Se", "Se", "Cd", "Cd", "Cd", "Cd", "Cd", "Cd", "Cd", "Se", "Se", "Se", "Se", "Se", "Se", "Se", "Al", "Al", "Al", "Al", "Al", "Al", "Al", "Al", "Al", "Al", "Al", "Al", "Al", "Al", "Ni", "Ni", "Ni", "Ni", "Ni", "Ni", "Ni", "Ni", "Ni", "Ni", "Ni", "Ni", "Ni", "Ni", "Ni", "Al", "Al", "Al", "Al", "Al", "Al", "Al", "Al", "Al", "Al", "Al", "Al", "Al", "Al", "Al", "Ni", "Ni", "Ni", "Ni", "Ni", "Ni", "Ni", "Ni", "Ni", "Ni", "Ni", "Ni", "Ni", "Ni", "Ni", "Al", "Al", "Al", "Al", "Al", "Al", "Al", "Al", "Al", "Al", "Al", "Al", "Al", "Al", "Al", "Ni", "Ni", "Ni", "Ni", "Ni", "Ni", "Ni", "Ni", "Ni", "Ni", "Ni", "Ni", "Ni", "Ni", "Ni"], "cartesian_positions_angstrom": [[-8.89, -2.031, -18.182], [-3.361, 0.926, -18.197], [-7.308, 0.205, -18.129], [-4.959, -1.361, -18.118], [-6.515, -3.608, -18.09], [-1.769, 3.214, -18.148], [-5.735, 2.491, -18.161], [-4.119, 4.796, -18.118], [-8.138, -5.838, -18.09], [-4.817, 8.43, -18.05], [-3.226, 10.714, -18.081], [-6.42, 6.248, -18.044], [-2.524, 6.983, -18.065], [-8.037, 4.01, -18.055], [-9.635, 1.695, -18.053], [-8.48, -3.924, -16.699], [-3.762, 2.833, -16.851], [-6.922, -1.683, -16.659], [-3.039, -0.923, -16.61], [-1.435, 1.36, -16.637], [-4.617, -3.196, -16.404], [-5.307, 0.569, -16.676], [-2.107, 5.074, -16.611], [-9.238, -0.238, -16.463], [-7.68, 2.073, -16.591], [-2.887, 8.823, -16.456], [-6.061, 4.394, -16.526], [-10.019, 3.622, -16.472], [-8.399, 5.881, -16.379], [-4.44, 6.576, -16.339], [-6.566, -3.498, -15.005], [-3.341, 1.124, -15.298], [-4.837, 8.554, -15.07], [-9.6, 1.714, -15.125], [-5.682, 2.448, -15.314], [-3.982, 4.523, -15.22], [-5.001, -1.227, -15.132], [-8.866, -2.227, -15.14], [-8.323, -5.714, -15.111], [-7.246, 0.206, -15.19], [-1.139, -0.511, -15.14], [-2.487, 6.902, -15.02], [-8.047, 3.926, -15.126], [-6.387, 6.18, -14.963], [-4.176, 2.874, -13.251], [-6.184, -0.202, -13.054], [-2.28, -1.336, -12.924], [-8.747, -5.304, -12.717], [-8.756, 2.644, -12.826], [-2.098, 6.46, -12.608], [-6.37, 6.136, -12.521], [-6.515, -3.549, -12.312], [-1.959, 3.853, -11.932], [-8.498, 0.04, -11.802], [-4.316, 7.572, -11.65], [-2.327, 11.102, -11.68], [-6.34, 3.588, -11.757], [-6.529, -3.685, -9.521], [-2.201, 3.745, -9.308], [-8.642, -0.05, -9.203], [-4.354, 0.01, -9.6], [-4.37, 7.575, -9.065], [-6.498, 3.716, -9.168], [-10.902, 3.761, -9.104], [-8.626, -4.92, -8.446], [-2.175, 6.241, -8.405], [-6.329, -1.236, -8.425], [-8.708, 2.464, -8.395], [-2.367, -1.124, -8.388], [-4.323, 2.314, -8.404], [-6.637, 6.305, -8.448], [-8.692, -5.018, -5.757], [-2.173, 6.273, -5.757], [-6.519, -1.255, -5.757], [-8.692, 2.509, -5.757], [-2.173, -1.255, -5.757], [-4.346, 2.509, -5.757], [-6.519, 6.273, -5.757], [-6.519, -3.764, -4.877], [-8.692, 0.0, -4.877], [-4.346, 0.0, -4.877], [-6.519, 3.764, -4.877], [0.0, 0.0, -4.877], [-2.173, 3.764, -4.877], [-4.346, 7.528, -4.877], [-6.519, -3.764, -2.212], [-8.692, 0.0, -2.212], [-4.346, 0.0, -2.212], [-6.519, 3.764, -2.212], [0.0, 0.0, -2.212], [-2.173, 3.764, -2.212], [-4.346, 7.528, -2.212], [-8.692, -5.018, -1.332], [-2.173, 6.273, -1.332], [-6.519, -1.255, -1.332], [-8.692, 2.509, -1.332], [-2.173, -1.255, -1.332], [-4.346, 2.509, -1.332], [-6.519, 6.273, -1.332], [-8.692, -5.018, 1.332], [-2.173, 6.273, 1.332], [-6.519, -1.255, 1.332], [-8.692, 2.509, 1.332], [-2.173, -1.255, 1.332], [-4.346, 2.509, 1.332], [-6.519, 6.273, 1.332], [-6.519, -3.764, 2.212], [-8.692, 0.0, 2.212], [-4.346, 0.0, 2.212], [-6.519, 3.764, 2.212], [0.0, 0.0, 2.212], [-2.173, 3.764, 2.212], [-4.346, 7.528, 2.212], [-6.519, -3.764, 4.877], [-8.692, 0.0, 4.877], [-4.346, 0.0, 4.877], [-6.519, 3.764, 4.877], [0.0, 0.0, 4.877], [-2.173, 3.764, 4.877], [-4.346, 7.528, 4.877], [-8.692, -5.018, 5.757], [-2.173, 6.273, 5.757], [-6.519, -1.255, 5.757], [-8.692, 2.509, 5.757], [-2.173, -1.255, 5.757], [-4.346, 2.509, 5.757], [-6.519, 6.273, 5.757], [-8.684, -5.073, 8.402], [-2.11, 6.216, 8.442], [-6.474, -1.319, 8.432], [-8.679, 2.482, 8.412], [-2.167, -1.305, 8.41], [-4.419, 2.515, 8.421], [-6.509, 6.323, 8.424], [-2.183, 11.22, 9.26], [-4.271, 7.475, 9.284], [-4.342, 0.001, 9.247], [-8.61, -0.051, 9.284], [-6.577, 3.801, 9.326], [-2.14, 3.669, 9.3], [-6.514, -3.84, 9.413], [-7.631, -3.268, 11.758], [-3.113, 3.83, 11.761], [-6.726, 4.81, 11.84], [-8.377, -7.077, 11.878], [-3.66, -0.01, 11.87], [-8.91, 0.61, 11.88], [-4.303, 7.715, 12.021], [-3.527, 2.098, 13.597], [-8.277, -4.696, 13.736], [-2.904, -1.837, 13.763], [-4.42, 5.983, 13.851], [-1.23, 0.543, 13.774], [-9.776, 2.86, 13.822], [-1.963, 4.397, 13.792], [-2.661, 8.111, 13.847], [-5.904, 3.65, 13.794], [-6.604, -2.53, 13.834], [-9.036, -0.93, 13.831], [-8.094, 5.196, 13.86], [-5.138, -0.24, 13.812], [-7.476, 1.324, 13.813], [-5.446, 1.732, 15.038], [-1.599, 2.451, 15.102], [-3.089, 9.993, 15.182], [-2.363, 6.242, 15.213], [-7.09, -0.572, 15.196], [-7.849, 3.231, 15.226], [-3.943, 4.0, 15.23], [-4.734, -2.09, 15.266], [-8.679, -2.828, 15.235], [-3.17, 0.202, 15.277], [-7.942, -6.542, 15.327], [-6.396, -4.337, 15.351], [-9.422, 0.976, 15.343], [-6.22, 5.483, 15.396], [-4.635, 7.745, 15.455], [-3.562, 2.094, 16.734], [-5.143, -0.136, 16.74], [-1.964, 4.33, 16.744], [-7.422, 1.328, 16.75], [-5.863, 3.542, 16.774], [-1.236, 0.601, 16.763], [-9.047, -0.934, 16.764], [-6.739, -2.414, 16.778], [-8.362, -4.675, 16.788], [-6.607, 7.369, 16.814], [-2.677, 8.119, 16.807], [-9.794, 2.851, 16.795], [-2.831, -1.643, 16.82], [-8.178, 5.076, 16.827], [-4.253, 5.835, 16.83], [-9.395, 0.951, 18.246], [-7.99, -6.568, 18.276], [-3.049, 10.014, 18.279], [-4.629, 7.748, 18.289], [-6.216, 5.453, 18.272], [-7.812, 3.181, 18.267], [-8.705, -2.795, 18.261], [-1.615, 2.473, 18.275], [-3.202, 0.241, 18.268], [-4.797, -2.017, 18.261], [-6.398, -4.298, 18.265], [-2.294, 6.218, 18.274], [-3.9, 3.938, 18.264], [-5.499, 1.693, 18.351], [-7.094, -0.535, 18.271], [-7.476, 1.333, 19.821], [-8.189, 5.095, 19.758], [-9.777, 2.83, 19.781], [-2.677, 8.12, 19.778], [-4.27, 5.852, 19.778], [-5.87, 3.594, 19.794], [-6.738, -2.425, 19.798], [-8.335, -4.676, 19.788], [-1.234, 0.586, 19.795], [-2.825, -1.672, 19.793], [-6.594, 7.366, 19.758], [-9.056, -0.919, 19.811], [-1.95, 4.345, 19.799], [-3.542, 2.094, 19.83], [-5.143, -0.183, 19.829], [-9.464, 0.984, 21.353], [-7.954, -6.57, 21.267], [-3.032, 9.986, 21.324], [-4.641, 7.723, 21.31], [-6.247, 5.497, 21.253], [-7.852, 3.268, 21.319], [-8.679, -2.823, 21.344], [-1.56, 2.454, 21.34], [-3.149, 0.182, 21.309], [-4.757, -2.109, 21.331], [-6.35, -4.342, 21.286], [-2.347, 6.256, 21.287], [-3.924, 4.011, 21.319], [-5.517, 1.741, 21.316], [-7.114, -0.566, 21.332]]}}], "notes_on_the_results": {"notes": ["in cells 1 and 2 the two interfaces together are rich in the semiconductor's anions, as the search could choose among a face's endings and add atoms; a real contact with fewer to draw on could have another barrier", "at electron barriers under 0.16 eV the Fermi level is inside r²SCAN's own conduction band, whose electrons may hold the barrier up", "the search could add or remove atoms at the chemical potentials given, as if from a reservoir, and the interface energy includes what that gained; had the two crystals been their only source, with pure elements left over, the same cells would give 2.09 J/m², or less if those elements reacted in turn", "the calculated gap is 0.2 to 0.4 eV narrower than the measured one"]}, "run_times": ["structure search with the learned potential PET-MAD, 2 runs (197 to 237 atoms): 1,143 to 1,398 s each on 16 vCPUs (AMD EPYC).", "r²SCAN relaxation in our DFT code (197 atoms): 406 s on 16 vCPUs (Intel Xeon).", "r²SCAN single point in our DFT code (197 atoms): 446 s on 60 vCPUs (AMD EPYC).", "r²SCAN relaxation in our DFT code (237 atoms): 386 s on 60 vCPUs (AMD EPYC).", "r²SCAN single point in our DFT code (237 atoms): 605 s on 60 vCPUs (AMD EPYC)."]}